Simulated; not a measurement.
{"formula": "Sr3CuTa2O9", "space_group": "C2/m", "property": "refractive index and optical absorption", "method": {"name": "r²SCAN by independent particles, moved to HSE06's gap, without excitons, local fields, phonons or spin–orbit coupling", "program": "dft", "known_error": "We have no test on magnets, and in our tests on 54 other crystals with direct gaps over 1.2 eV, it missed the refractive index measured below the gap by 3% on average."}, "notes": ["The onsets share the error of HSE06's gap. In our tests on nine magnetic oxides of copper, HSE06's gap was always wider than the measured one, by 1.4 eV on average.", "The remaining notes are on the crystal's structure and ground state.", "r²SCAN can choose the wrong magnetic order, or give one to a crystal that really has none."], "caution": "Some of these results are doubtful; see the notes after them.", "structure": {"cell": {"a": 9.697, "b": 5.719, "c": 6.972, "beta": 92.62}, "sites": [["Sr", "2a", 0, 0, 0], ["Sr", "4i", 0.3361, 0, 0.3383], ["Cu", "2c", 0, 0, 0.5], ["Ta", "4i", 0.3265, 0, 0.8218], ["O", "2b", 0, 0.5, 0], ["O", "4e", 0.25, 0.25, 0], ["O", "4i", 0.1486, 0, 0.6884], ["O", "8j", 0.1014, 0.2592, 0.3343]], "relaxed_in": "r²SCAN", "starting_structure": "a calculated one from the Alexandria database"}, "values": {"refractive_index_at_long_wavelengths": 1.94, "electronic_permittivity": 3.76, "refractive_index_at_589_nm": 1.97, "refractive_index_at_589_nm_by_polarisation": {"at 25° from c": 1.96, "along b": 1.96, "at 27° from a": 1.98}, "birefringence_at_long_wavelengths": 0.018, "birefringence_at_589_nm": 0.019, "abbe_number": 44, "onset_of_direct_absorption_at_1_per_μm_eV": 3.93, "onset_above_band_gap_eV": 0.13, "onset_of_direct_absorption_at_10_per_μm_eV": 5.02, "direct_absorption_at_589_nm_per_μm": 0, "efficiency_of_an_ideal_solar_cell_0.5_μm_thick_by_direct_absorption_percent": 0.1}, "ground_state": {"method": "r²SCAN", "program": "dft", "energy_above_hull_meV_per_atom": 17, "magnetic_order": "antiferromagnetic"}, "notes_on_the_results": {"notes": ["Every transition is moved up by 2.79 eV, which makes the least direct gap 3.93 eV, as in HSE06. The band gap in HSE06 is 3.80 eV, and without phonons nothing is absorbed between the two.", "The transition across r²SCAN's least direct gap is forbidden or nearly so: its Kane energy 2|p|²/m is under 0.01 eV. No transition at that point up to 3.0 eV higher has a mean Kane energy of 1 eV.", "Some polarisation reaches 1 per μm at 3.93 eV, but from 4.23 to 4.49 eV none does, and only at 4.97 eV do they all. The first polarisation lies at 33° from c and the last at 36° from c, 3° apart. In between, the strongest absorption falls back to 0.00 per μm, at 4.38 eV.", "Up to 11 eV, the mean ε₂, smoothed, has peaks of 0.52 at 4.0 eV, 0.44 at 5.0 eV and 5.5 at 9.1 eV.", "The shift exceeds the gap that it corrects, so the strength of the absorption near the edge is uncertain. Where that absorption is strong, the index is uncertain too, even at long wavelengths. In a magnet one shift for all transitions is crude, and those within an ion's own shell, which colour many such crystals, are missing.", "A weaker band lies below the main absorption, and the onset at 1 per μm may be either's.", "The remaining notes are on the crystal's structure and ground state.", "The crystal's relaxation began in space group P-3m1 with 15 atoms in the primitive cell, and didn't keep that symmetry.", "Without a U, the gap in r²SCAN of a compound with moments on an open d shell can be several times too narrow."]}, "run_times": {"this_property": ["HSE06 single point with band energies (30 atoms, 30 k-points, bands at 8 k-points, spin-polarised): 2.1 min on 16 vCPUs (AMD EPYC).", "r²SCAN single point with independent-particle optics, 2 runs (30 atoms, 108 k-points, spin-polarised): 79 s (1 k-point for the optics, 88 empty bands) and 25 min (135 empty bands) on 16 vCPUs (AMD EPYC).", "Together these used 7.6 vCPU-hours."]}}